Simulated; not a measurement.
{"material": "amorphous Ge₀.₇Er₀.₃O₁.₈₅ on GaN", "family": "amorphous insulators on GaN and silicon carbide", "design": {"channel": "GaN", "host": "Ge", "guest": "Er", "share": 0.3, "nitrogen": 0}, "what": "one periodic stack of amorphous Ge₀.₇Er₀.₃O₁.₈₅ and GaN(0001), with two interfaces", "formula": "Er12Ga120Ge28H18N120O83", "method": "Quenched from the melt with the learned potential PET-MAD, and partly relaxed in r²SCAN (our DFT code) with the channel's inner planes held. The barriers use this stack's line-up, HSE06 edges for the channel, and dielectric-dependent PBE0 edges for the vibrating glass. The channel is two mirrored halves, whose backs are capped with hydrogen and face each other across a gap.", "check_against_measurements": {"summary": "Barriers for holes were compared with 18 photoemission values from three groups, mostly of simple oxides on GaN. A change of insulator within one group's values was 0.63 eV off, against 1.03 eV for predicting no change, but among the metal oxides alone it was hardly better than predicting no change. Barriers for electrons failed the same check (1.6 eV off, no better than no change), and oxynitrides, the interface's own dipole and the other properties are unchecked.", "properties": {"barrier for holes": {"bar": "missed, with an error in a change of 0.63 eV, where 0.5 was allowed and predicting no change gives 1.03", "least_change_taken_as_resolved": "0.65 eV"}}, "failed": {"barrier for electrons": "an error in a change of 1.63 eV, against a bar of 0.50 and 1.60 for predicting no change"}}, "known_limit": "Against 12 measured cases on GaN and SiC, ten of this method's conduction edges were within about 0.8 eV, as often high as low. MgO's was about 3 eV too low, and that of an oxide of Al and Ti 1.5 eV too high. So a change in the barrier for electrons between insulators was no better than predicting none. Where our DFT code holds a lanthanide's 4f shell in the core, it uses pslibrary's PAW files with an added f projector. That projector was set by agreement with VASP, so a repeat in VASP isn't wholly independent.", "caveats": ["The learned potential treated Er as Y. DFT has Er with its 4f shell in the core, so the edges leave out any 4f levels.", "By our own rule, a cell is partly crystallised if its cations' strongest Bragg peak is over half a perfect crystal's. Glassy ones have 0.15 to 0.4 of it, and some lie between.", "The hybrid's gaps of these glasses can miss those of real films by about 2 eV either way. Silica's is 9.9 eV against a measured 8.9 (Afanas'ev and Stesmans, 2000), and MgO's barriers on GaN are 2.3 eV for holes and 0.1 for electrons, against a measured 1.2 and 2.8 (Supardan and colleagues, 2019)."], "quench_ps": 14.1, "partly_crystallised": false, "strongest_bragg_peak_of_the_cations": 0.294, "barriers_ev": {"electrons": 0.953, "holes": 1.775}, "r2scan_gap_at_one_k_point_ev": 2.039, "largest_force_left_ev_angstrom": 0.039, "structure_from_learned_potential": {"lattice_angstrom": [[9.567, 5.524, 0.0], [-9.567, 5.524, 0.0], [0.0, 0.0, 47.24]], "sites_fractional": [["Ga", 0.0017, 0.5047, 0.5921], ["Ga", 0.1702, 0.8374, 0.5948], ["Ga", 0.9985, 0.0034, 0.5935], ["Ga", 0.1702, 0.3383, 0.5932], ["Ga", 0.3356, 0.6706, 0.5914], ["Ga", 0.3389, 0.1682, 0.5968], ["Ga", 0.5045, 0.5026, 0.593], ["Ga", 0.6621, 0.8367, 0.5959], ["Ga", 0.4998, 0.002, 0.5952], ["Ga", 0.6689, 0.3316, 0.5945], ["Ga", 0.8346, 0.6733, 0.5945], ["Ga", 0.8353, 0.1684, 0.5942], ["N", 0.1671, 0.6698, 0.58], ["N", 0.3323, 0.0023, 0.5807], ["N", 0.1711, 0.1705, 0.5814], ["N", 0.3363, 0.5023, 0.5793], ["N", 0.5003, 0.8368, 0.5796], ["N", 0.5039, 0.334, 0.5813], ["N", 0.6699, 0.6724, 0.581], ["N", 0.8308, 0.0012, 0.5804], ["N", 0.6684, 0.1671, 0.5803], ["N", 0.8326, 0.5038, 0.581], ["N", 0.0026, 0.8368, 0.5808], ["N", 0.0035, 0.3383, 0.5803], ["Ga", 0.1668, 0.6676, 0.5386], ["Ga", 0.3333, 0.0005, 0.5396], ["Ga", 0.168, 0.167, 0.5397], ["Ga", 0.3337, 0.5, 0.5385], ["Ga", 0.5011, 0.8347, 0.539], ["Ga", 0.5002, 0.3326, 0.5396], ["Ga", 0.6675, 0.6682, 0.5394], ["Ga", 0.8324, 0.9998, 0.5393], ["Ga", 0.6666, 0.1662, 0.5393], ["Ga", 0.8323, 0.5003, 0.5392], ["Ga", 0.0007, 0.8338, 0.5394], ["Ga", 0.0003, 0.3335, 0.5389], ["N", 0.0, 0.5, 0.5254], ["N", 0.1667, 0.8333, 0.5254], ["N", 0.0, 0.0, 0.5254], ["N", 0.1667, 0.3333, 0.5254], ["N", 0.3333, 0.6667, 0.5254], ["N", 0.3333, 0.1667, 0.5254], ["N", 0.5, 0.5, 0.5254], ["N", 0.6667, 0.8333, 0.5254], ["N", 0.5, 0.0, 0.5254], ["N", 0.6667, 0.3333, 0.5254], ["N", 0.8333, 0.6667, 0.5254], ["N", 0.8333, 0.1667, 0.5254], ["Ga", 0.0, 0.5, 0.484], ["Ga", 0.1667, 0.8333, 0.484], ["Ga", 0.0, 0.0, 0.484], ["Ga", 0.1667, 0.3333, 0.484], ["Ga", 0.3333, 0.6667, 0.484], ["Ga", 0.3333, 0.1667, 0.484], ["Ga", 0.5, 0.5, 0.484], ["Ga", 0.6667, 0.8333, 0.484], ["Ga", 0.5, 0.0, 0.484], ["Ga", 0.6667, 0.3333, 0.484], ["Ga", 0.8333, 0.6667, 0.484], ["Ga", 0.8333, 0.1667, 0.484], ["N", 0.1667, 0.6667, 0.4704], ["N", 0.3333, 1.0, 0.4704], ["N", 0.1667, 0.1667, 0.4704], ["N", 0.3333, 0.5, 0.4704], ["N", 0.5, 0.8333, 0.4704], ["N", 0.5, 0.3333, 0.4704], ["N", 0.6667, 0.6667, 0.4704], ["N", 0.8333, 1.0, 0.4704], ["N", 0.6667, 0.1667, 0.4704], ["N", 0.8333, 0.5, 0.4704], ["N", 0.0, 0.8333, 0.4704], ["N", 1.0, 0.3333, 0.4704], ["Ga", 0.1667, 0.6667, 0.429], ["Ga", 0.3333, 1.0, 0.429], ["Ga", 0.1667, 0.1667, 0.429], ["Ga", 0.3333, 0.5, 0.429], ["Ga", 0.5, 0.8333, 0.429], ["Ga", 0.5, 0.3333, 0.429], ["Ga", 0.6667, 0.6667, 0.429], ["Ga", 0.8333, 1.0, 0.429], ["Ga", 0.6667, 0.1667, 0.429], ["Ga", 0.8333, 0.5, 0.429], ["Ga", 0.0, 0.8333, 0.429], ["Ga", 1.0, 0.3333, 0.429], ["N", 0.0, 0.5, 0.4155], ["N", 0.1667, 0.8333, 0.4155], ["N", 0.0, 0.0, 0.4155], ["N", 0.1667, 0.3333, 0.4155], ["N", 0.3333, 0.6667, 0.4155], ["N", 0.3333, 0.1667, 0.4155], ["N", 0.5, 0.5, 0.4155], ["N", 0.6667, 0.8333, 0.4155], ["N", 0.5, 0.0, 0.4155], ["N", 0.6667, 0.3333, 0.4155], ["N", 0.8333, 0.6667, 0.4155], ["N", 0.8333, 0.1667, 0.4155], ["Ga", 0.0, 0.5, 0.374], ["Ga", 0.1667, 0.8333, 0.374], ["Ga", 0.0, 0.0, 0.374], ["Ga", 0.1667, 0.3333, 0.374], ["Ga", 0.3333, 0.6667, 0.374], ["Ga", 0.3333, 0.1667, 0.374], ["Ga", 0.5, 0.5, 0.374], ["Ga", 0.6667, 0.8333, 0.374], ["Ga", 0.5, 0.0, 0.374], ["Ga", 0.6667, 0.3333, 0.374], ["Ga", 0.8333, 0.6667, 0.374], ["Ga", 0.8333, 0.1667, 0.374], ["N", 0.1667, 0.6667, 0.3605], ["N", 0.3333, 1.0, 0.3605], ["N", 0.1667, 0.1667, 0.3605], ["N", 0.3333, 0.5, 0.3605], ["N", 0.5, 0.8333, 0.3605], ["N", 0.5, 0.3333, 0.3605], ["N", 0.6667, 0.6667, 0.3605], ["N", 0.8333, 1.0, 0.3605], ["N", 0.6667, 0.1667, 0.3605], ["N", 0.8333, 0.5, 0.3605], ["N", 0.0, 0.8333, 0.3605], ["N", 1.0, 0.3333, 0.3605], ["H", 0.3333, 1.0, 0.3389], ["H", 0.1667, 0.1667, 0.3389], ["H", 0.3333, 0.5, 0.3389], ["H", 0.5, 0.8333, 0.3389], ["H", 0.6667, 0.6667, 0.3389], ["H", 0.6667, 0.1667, 0.3389], ["H", 0.8333, 0.5, 0.3389], ["H", 0.0, 0.8333, 0.3389], ["H", 1.0, 0.3333, 0.3389], ["Ga", 0.9985, 0.497, 0.0], ["Ga", 0.1675, 0.8297, 0.9998], ["Ga", 0.996, 0.9925, 0.9992], ["Ga", 0.1657, 0.3363, 0.001], ["Ga", 0.3321, 0.6609, 0.0002], ["Ga", 0.3251, 0.1633, 0.0015], ["Ga", 0.5006, 0.4963, 0.9982], ["Ga", 0.6673, 0.8296, 0.0016], ["Ga", 0.5021, 0.9947, 0.0021], ["Ga", 0.6604, 0.3272, 0.9983], ["Ga", 0.8351, 0.6631, 0.0025], ["Ga", 0.8392, 0.1674, 0.9991], ["N", 0.1667, 0.6634, 0.0137], ["N", 0.3338, 0.9977, 0.0131], ["N", 0.1584, 0.1635, 0.0135], ["N", 0.3376, 0.4981, 0.0137], ["N", 0.5004, 0.8285, 0.0147], ["N", 0.4954, 0.3285, 0.0133], ["N", 0.6667, 0.6627, 0.0136], ["N", 0.833, 0.997, 0.0132], ["N", 0.669, 0.165, 0.0124], ["N", 0.8274, 0.4917, 0.0136], ["N", 0.0027, 0.832, 0.0144], ["N", 0.9986, 0.3341, 0.0146], ["Ga", 0.1667, 0.6661, 0.0548], ["Ga", 0.3331, 0.9993, 0.0549], ["Ga", 0.165, 0.1663, 0.0549], ["Ga", 0.3346, 0.4999, 0.0547], ["Ga", 0.4999, 0.8323, 0.0555], ["Ga", 0.5, 0.3335, 0.0545], ["Ga", 0.666, 0.6656, 0.0549], ["Ga", 0.8338, 0.0001, 0.0547], ["Ga", 0.668, 0.1675, 0.0543], ["Ga", 0.8325, 0.4981, 0.0548], ["Ga", 0.0009, 0.8339, 0.0552], ["Ga", 0.9998, 0.3337, 0.0552], ["N", 0.0, 0.5, 0.0685], ["N", 0.1667, 0.8333, 0.0685], ["N", 0.0, 0.0, 0.0685], ["N", 0.1667, 0.3333, 0.0685], ["N", 0.3333, 0.6667, 0.0685], ["N", 0.3333, 0.1667, 0.0685], ["N", 0.5, 0.5, 0.0685], ["N", 0.6667, 0.8333, 0.0685], ["N", 0.5, 0.0, 0.0685], ["N", 0.6667, 0.3333, 0.0685], ["N", 0.8333, 0.6667, 0.0685], ["N", 0.8333, 0.1667, 0.0685], ["Ga", 0.0, 0.5, 0.11], ["Ga", 0.1667, 0.8333, 0.11], ["Ga", 0.0, 0.0, 0.11], ["Ga", 0.1667, 0.3333, 0.11], ["Ga", 0.3333, 0.6667, 0.11], ["Ga", 0.3333, 0.1667, 0.11], ["Ga", 0.5, 0.5, 0.11], ["Ga", 0.6667, 0.8333, 0.11], ["Ga", 0.5, 0.0, 0.11], ["Ga", 0.6667, 0.3333, 0.11], ["Ga", 0.8333, 0.6667, 0.11], ["Ga", 0.8333, 0.1667, 0.11], ["N", 0.1667, 0.6667, 0.1235], ["N", 0.3333, 1.0, 0.1235], ["N", 0.1667, 0.1667, 0.1235], ["N", 0.3333, 0.5, 0.1235], ["N", 0.5, 0.8333, 0.1235], ["N", 0.5, 0.3333, 0.1235], ["N", 0.6667, 0.6667, 0.1235], ["N", 0.8333, 1.0, 0.1235], ["N", 0.6667, 0.1667, 0.1235], ["N", 0.8333, 0.5, 0.1235], ["N", 0.0, 0.8333, 0.1235], ["N", 1.0, 0.3333, 0.1235], ["Ga", 0.1667, 0.6667, 0.1649], ["Ga", 0.3333, 1.0, 0.1649], ["Ga", 0.1667, 0.1667, 0.1649], ["Ga", 0.3333, 0.5, 0.1649], ["Ga", 0.5, 0.8333, 0.1649], ["Ga", 0.5, 0.3333, 0.1649], ["Ga", 0.6667, 0.6667, 0.1649], ["Ga", 0.8333, 1.0, 0.1649], ["Ga", 0.6667, 0.1667, 0.1649], ["Ga", 0.8333, 0.5, 0.1649], ["Ga", 0.0, 0.8333, 0.1649], ["Ga", 1.0, 0.3333, 0.1649], ["N", 0.0, 0.5, 0.1785], ["N", 0.1667, 0.8333, 0.1785], ["N", 0.0, 0.0, 0.1785], ["N", 0.1667, 0.3333, 0.1785], ["N", 0.3333, 0.6667, 0.1785], ["N", 0.3333, 0.1667, 0.1785], ["N", 0.5, 0.5, 0.1785], ["N", 0.6667, 0.8333, 0.1785], ["N", 0.5, 0.0, 0.1785], ["N", 0.6667, 0.3333, 0.1785], ["N", 0.8333, 0.6667, 0.1785], ["N", 0.8333, 0.1667, 0.1785], ["Ga", 0.0, 0.5, 0.2199], ["Ga", 0.1667, 0.8333, 0.2199], ["Ga", 0.0, 0.0, 0.2199], ["Ga", 0.1667, 0.3333, 0.2199], ["Ga", 0.3333, 0.6667, 0.2199], ["Ga", 0.3333, 0.1667, 0.2199], ["Ga", 0.5, 0.5, 0.2199], ["Ga", 0.6667, 0.8333, 0.2199], ["Ga", 0.5, 0.0, 0.2199], ["Ga", 0.6667, 0.3333, 0.2199], ["Ga", 0.8333, 0.6667, 0.2199], ["Ga", 0.8333, 0.1667, 0.2199], ["N", 0.1667, 0.6667, 0.2335], ["N", 0.3333, 1.0, 0.2335], ["N", 0.1667, 0.1667, 0.2335], ["N", 0.3333, 0.5, 0.2335], ["N", 0.5, 0.8333, 0.2335], ["N", 0.5, 0.3333, 0.2335], ["N", 0.6667, 0.6667, 0.2335], ["N", 0.8333, 1.0, 0.2335], ["N", 0.6667, 0.1667, 0.2335], ["N", 0.8333, 0.5, 0.2335], ["N", 0.0, 0.8333, 0.2335], ["N", 1.0, 0.3333, 0.2335], ["H", 0.3333, 1.0, 0.2551], ["H", 0.1667, 0.1667, 0.2551], ["H", 0.3333, 0.5, 0.2551], ["H", 0.5, 0.8333, 0.2551], ["H", 0.6667, 0.6667, 0.2551], ["H", 0.6667, 0.1667, 0.2551], ["H", 0.8333, 0.5, 0.2551], ["H", 0.0, 0.8333, 0.2551], ["H", 1.0, 0.3333, 0.2551], ["O", 0.3672, 0.5722, 0.6793], ["O", 0.8384, 0.0908, 0.6985], ["O", 0.8823, 0.3572, 0.6828], ["Ge", 0.3536, 0.5171, 0.6436], ["O", 0.9887, 0.3529, 0.9125], ["O", 0.195, 0.4966, 0.8484], ["Ge", 0.7936, 0.5842, 0.7001], ["Ge", 0.0299, 0.2814, 0.9419], ["O", 0.0496, 0.9583, 0.682], ["Ge", 0.9852, 0.0584, 0.7715], ["Ge", 0.6633, 0.0305, 0.7049], ["O", 0.6599, 0.8239, 0.9612], ["Er", 0.3433, 0.1492, 0.8748], ["Er", 0.6156, 0.4792, 0.7616], ["O", 0.9828, 0.5606, 0.8651], ["O", 0.8421, 0.2774, 0.7534], ["O", 0.8371, 0.042, 0.7873], ["Ge", 0.0072, 0.6658, 0.948], ["Ge", 0.225, 0.9118, 0.8289], ["Ge", 0.8305, 0.248, 0.895], ["O", 0.5582, 0.262, 0.777], ["O", 0.0808, 0.9908, 0.7871], ["O", 0.2059, 0.0552, 0.7359], ["Er", 0.6861, 0.7949, 0.7314], ["O", 0.5252, 0.832, 0.9124], ["Ge", 0.1691, 0.9172, 0.7662], ["O", 0.3581, 0.6759, 0.9619], ["O", 0.1449, 0.9829, 0.85], ["O", 0.3321, 0.655, 0.6306], ["O", 0.4127, 0.0007, 0.8919], ["O", 0.2736, 0.7939, 0.6949], ["Ge", 0.6024, 0.4422, 0.8433], ["O", 0.9756, 0.5117, 0.6333], ["Er", 0.9889, 0.3092, 0.7149], ["O", 0.5561, 0.0768, 0.688], ["O", 0.6909, 0.7139, 0.7722], ["O", 0.1083, 0.2065, 0.7009], ["O", 0.3692, 0.3298, 0.6826], ["O", 0.9884, 0.0172, 0.6316], ["O", 0.2623, 0.4454, 0.7298], ["O", 0.6857, 0.3152, 0.634], ["O", 0.073, 0.2187, 0.8258], ["O", 0.4621, 0.2709, 0.9147], ["O", 0.8614, 0.6726, 0.9638], ["O", 0.8373, 0.1299, 0.8692], ["Ge", 0.5041, 0.8185, 0.9491], ["Ge", 0.1231, 0.3914, 0.8177], ["Er", 0.9561, 0.0229, 0.8477], ["O", 0.3544, 0.0186, 0.7682], ["O", 0.6452, 0.3122, 0.8329], ["O", 0.7582, 0.3558, 0.8922], ["Ge", 0.7577, 0.6926, 0.8047], ["O", 0.5038, 0.9695, 0.9627], ["Er", 0.1691, 0.1674, 0.6561], ["O", 0.801, 0.5375, 0.735], ["O", 0.8293, 0.5926, 0.7918], ["O", 0.9881, 0.9617, 0.9593], ["O", 0.4408, 0.3539, 0.8584], ["O", 0.8032, 0.8964, 0.894], ["O", 0.1573, 0.8038, 0.6342], ["O", 0.2091, 0.0232, 0.913], ["Ge", 0.7438, 0.1179, 0.7706], ["Ge", 0.5776, 0.4056, 0.9369], ["O", 0.6137, 0.2958, 0.9597], ["O", 0.0698, 0.5359, 0.7285], ["Ge", 0.1396, 0.076, 0.9395], ["O", 0.9288, 0.9627, 0.7388], ["O", 0.1577, 0.8153, 0.798], ["O", 0.2878, 0.137, 0.963], ["O", 0.6481, 0.8391, 0.6344], ["Er", 0.52, 0.2499, 0.6713], ["O", 0.0099, 0.4357, 0.8024], ["Ge", 0.4057, 0.1762, 0.7495], ["O", 0.3942, 0.0705, 0.8288], ["Ge", 0.4068, 0.8463, 0.8817], ["O", 0.1967, 0.3621, 0.6336], ["O", 0.5621, 0.8972, 0.8623], ["O", 0.0852, 0.767, 0.7441], ["Ge", 0.8412, 0.5404, 0.8884], ["O", 0.2646, 0.7965, 0.849], ["O", 0.2688, 0.4596, 0.7932], ["Er", 0.4221, 0.0776, 0.9356], ["O", 0.8596, 0.6985, 0.6352], ["O", 0.7491, 0.5731, 0.8616], ["O", 0.6839, 0.4608, 0.6778], ["O", 0.3702, 0.3089, 0.7652], ["O", 0.5101, 0.2663, 0.722], ["Ge", 0.1246, 0.6965, 0.7125], ["O", 0.8797, 0.1755, 0.9615], ["Ge", 0.8438, 0.3344, 0.6477], ["Ge", 0.2506, 0.3671, 0.7627], ["O", 0.1593, 0.8151, 0.9603], ["O", 0.8697, 0.2071, 0.6324], ["O", 0.6981, 0.0985, 0.9129], ["O", 0.8353, 0.8346, 0.8261], ["O", 0.0911, 0.1847, 0.9222], ["O", 0.1715, 0.3787, 0.9637], ["O", 0.268, 0.6836, 0.8936], ["Ge", 0.551, 0.1776, 0.8089], ["O", 0.5393, 0.5603, 0.7259], ["O", 0.704, 0.5427, 0.916], ["O", 0.7888, 0.7404, 0.6982], ["O", 0.9923, 0.5123, 0.9611], ["O", 0.9809, 0.6571, 0.6858], ["O", 0.5941, 0.5396, 0.8144], ["Ge", 0.9989, 0.6776, 0.6472], ["O", 0.5999, 0.8534, 0.6943], ["O", 0.4781, 0.993, 0.6325], ["O", 0.0756, 0.2312, 0.759], ["O", 0.6483, 0.9925, 0.7433], ["O", 0.9649, 0.6813, 0.9124], ["O", 0.6385, 0.0882, 0.8005], ["Er", 0.4384, 0.8396, 0.6618], ["Ge", 0.1568, 0.6157, 0.8638], ["Ge", 0.3928, 0.4663, 0.7042], ["O", 0.5353, 0.5055, 0.9596], ["Er", 0.8195, 0.8799, 0.6606], ["O", 0.3467, 0.175, 0.6358], ["Ge", 0.6944, 0.9686, 0.8891], ["Er", 0.7858, 0.7654, 0.9315], ["O", 0.4972, 0.5105, 0.6318], ["Ge", 0.0694, 0.0428, 0.7133], ["Er", 0.9525, 0.5249, 0.7691]]}, "structure_after_r2scan": {"lattice_angstrom": [[9.567, 5.524, 0.0], [-9.567, 5.524, 0.0], [0.0, 0.0, 47.24]], "sites_fractional": [["Ga", 0.0004, 0.5035, 0.5922], ["Ga", 0.169, 0.8363, 0.5952], ["Ga", 0.9984, 0.0036, 0.5929], ["Ga", 0.1689, 0.3382, 0.593], ["Ga", 0.3355, 0.6712, 0.5916], ["Ga", 0.3363, 0.1676, 0.5972], ["Ga", 0.5026, 0.5023, 0.5931], ["Ga", 0.6626, 0.8365, 0.5954], ["Ga", 0.4982, 0.9997, 0.5953], ["Ga", 0.6658, 0.3299, 0.5947], ["Ga", 0.8337, 0.6714, 0.5937], ["Ga", 0.8337, 0.1677, 0.5941], ["N", 0.1661, 0.6692, 0.5802], ["N", 0.3308, 0.0019, 0.581], ["N", 0.1704, 0.171, 0.5812], ["N", 0.3351, 0.5025, 0.5794], ["N", 0.5001, 0.8358, 0.5794], ["N", 0.5017, 0.3333, 0.5815], ["N", 0.6688, 0.6705, 0.5807], ["N", 0.8311, 0.0021, 0.58], ["N", 0.6665, 0.1661, 0.5804], ["N", 0.8312, 0.5017, 0.581], ["N", 0.002, 0.8359, 0.5807], ["N", 0.0022, 0.3378, 0.5803], ["Ga", 0.1668, 0.6676, 0.5388], ["Ga", 0.333, 0.0005, 0.5398], ["Ga", 0.1682, 0.1673, 0.5396], ["Ga", 0.3336, 0.5002, 0.5385], ["Ga", 0.501, 0.8346, 0.5389], ["Ga", 0.4998, 0.3324, 0.5397], ["Ga", 0.6672, 0.6679, 0.5393], ["Ga", 0.8323, 0.0001, 0.5392], ["Ga", 0.6662, 0.1659, 0.5394], ["Ga", 0.832, 0.5, 0.5391], ["Ga", 0.0009, 0.8338, 0.5393], ["Ga", 0.0002, 0.3334, 0.5389], ["N", 0.0, 0.5, 0.5254], ["N", 0.1667, 0.8333, 0.5254], ["N", 0.0, 0.0, 0.5254], ["N", 0.1667, 0.3333, 0.5254], ["N", 0.3333, 0.6667, 0.5254], ["N", 0.3333, 0.1667, 0.5254], ["N", 0.5, 0.5, 0.5254], ["N", 0.6667, 0.8333, 0.5254], ["N", 0.5, 0.0, 0.5254], ["N", 0.6667, 0.3333, 0.5254], ["N", 0.8333, 0.6667, 0.5254], ["N", 0.8333, 0.1667, 0.5254], ["Ga", 0.0, 0.5, 0.484], ["Ga", 0.1667, 0.8333, 0.484], ["Ga", 0.0, 0.0, 0.484], ["Ga", 0.1667, 0.3333, 0.484], ["Ga", 0.3333, 0.6667, 0.484], ["Ga", 0.3333, 0.1667, 0.484], ["Ga", 0.5, 0.5, 0.484], ["Ga", 0.6667, 0.8333, 0.484], ["Ga", 0.5, 0.0, 0.484], ["Ga", 0.6667, 0.3333, 0.484], ["Ga", 0.8333, 0.6667, 0.484], ["Ga", 0.8333, 0.1667, 0.484], ["N", 0.1667, 0.6667, 0.4704], ["N", 0.3333, 1.0, 0.4704], ["N", 0.1667, 0.1667, 0.4704], ["N", 0.3333, 0.5, 0.4704], ["N", 0.5, 0.8333, 0.4704], ["N", 0.5, 0.3333, 0.4704], ["N", 0.6667, 0.6667, 0.4704], ["N", 0.8333, 1.0, 0.4704], ["N", 0.6667, 0.1667, 0.4704], ["N", 0.8333, 0.5, 0.4704], ["N", 0.0, 0.8333, 0.4704], ["N", 1.0, 0.3333, 0.4704], ["Ga", 0.1667, 0.6667, 0.429], ["Ga", 0.3333, 1.0, 0.429], ["Ga", 0.1667, 0.1667, 0.429], ["Ga", 0.3333, 0.5, 0.429], ["Ga", 0.5, 0.8333, 0.429], ["Ga", 0.5, 0.3333, 0.429], ["Ga", 0.6667, 0.6667, 0.429], ["Ga", 0.8333, 1.0, 0.429], ["Ga", 0.6667, 0.1667, 0.429], ["Ga", 0.8333, 0.5, 0.429], ["Ga", 0.0, 0.8333, 0.429], ["Ga", 1.0, 0.3333, 0.429], ["N", 0.0, 0.5, 0.4155], ["N", 0.1667, 0.8333, 0.4155], ["N", 0.0, 0.0, 0.4155], ["N", 0.1667, 0.3333, 0.4155], ["N", 0.3333, 0.6667, 0.4155], ["N", 0.3333, 0.1667, 0.4155], ["N", 0.5, 0.5, 0.4155], ["N", 0.6667, 0.8333, 0.4155], ["N", 0.5, 0.0, 0.4155], ["N", 0.6667, 0.3333, 0.4155], ["N", 0.8333, 0.6667, 0.4155], ["N", 0.8333, 0.1667, 0.4155], ["Ga", 0.0, 0.5, 0.374], ["Ga", 0.1667, 0.8333, 0.374], ["Ga", 0.0, 0.0, 0.374], ["Ga", 0.1667, 0.3333, 0.374], ["Ga", 0.3333, 0.6667, 0.374], ["Ga", 0.3333, 0.1667, 0.374], ["Ga", 0.5, 0.5, 0.374], ["Ga", 0.6667, 0.8333, 0.374], ["Ga", 0.5, 0.0, 0.374], ["Ga", 0.6667, 0.3333, 0.374], ["Ga", 0.8333, 0.6667, 0.374], ["Ga", 0.8333, 0.1667, 0.374], ["N", 0.1667, 0.6667, 0.3605], ["N", 0.3333, 1.0, 0.3605], ["N", 0.1667, 0.1667, 0.3605], ["N", 0.3333, 0.5, 0.3605], ["N", 0.5, 0.8333, 0.3605], ["N", 0.5, 0.3333, 0.3605], ["N", 0.6667, 0.6667, 0.3605], ["N", 0.8333, 1.0, 0.3605], ["N", 0.6667, 0.1667, 0.3605], ["N", 0.8333, 0.5, 0.3605], ["N", 0.0, 0.8333, 0.3605], ["N", 1.0, 0.3333, 0.3605], ["H", 0.3333, 1.0, 0.3389], ["H", 0.1667, 0.1667, 0.3389], ["H", 0.3333, 0.5, 0.3389], ["H", 0.5, 0.8333, 0.3389], ["H", 0.6667, 0.6667, 0.3389], ["H", 0.6667, 0.1667, 0.3389], ["H", 0.8333, 0.5, 0.3389], ["H", 0.0, 0.8333, 0.3389], ["H", 1.0, 0.3333, 0.3389], ["Ga", 0.9985, 0.4982, 0.9996], ["Ga", 0.1677, 0.8302, 0.9996], ["Ga", 0.997, 0.9927, 0.9992], ["Ga", 0.1663, 0.3368, 0.0006], ["Ga", 0.3321, 0.6617, 0.0001], ["Ga", 0.3264, 0.1639, 0.0012], ["Ga", 0.5006, 0.4968, 0.9982], ["Ga", 0.6673, 0.8305, 0.0013], ["Ga", 0.5017, 0.9961, 0.0018], ["Ga", 0.6611, 0.3282, 0.998], ["Ga", 0.8348, 0.664, 0.0025], ["Ga", 0.84, 0.168, 0.9986], ["N", 0.1669, 0.664, 0.0136], ["N", 0.3338, 0.9982, 0.0131], ["N", 0.1596, 0.164, 0.0132], ["N", 0.3374, 0.4987, 0.0135], ["N", 0.5009, 0.8298, 0.0144], ["N", 0.4964, 0.3292, 0.0132], ["N", 0.6666, 0.6638, 0.0135], ["N", 0.8338, 0.9977, 0.013], ["N", 0.6698, 0.166, 0.0121], ["N", 0.8278, 0.4926, 0.0133], ["N", 0.003, 0.8324, 0.0144], ["N", 0.9993, 0.335, 0.0142], ["Ga", 0.1666, 0.6662, 0.0547], ["Ga", 0.3329, 0.9994, 0.0549], ["Ga", 0.1651, 0.1664, 0.0548], ["Ga", 0.3344, 0.5, 0.0547], ["Ga", 0.4999, 0.8325, 0.0554], ["Ga", 0.5001, 0.3335, 0.0545], ["Ga", 0.666, 0.6658, 0.055], ["Ga", 0.8339, 0.0002, 0.0546], ["Ga", 0.6681, 0.1677, 0.0542], ["Ga", 0.8325, 0.4981, 0.0547], ["Ga", 0.001, 0.834, 0.0552], ["Ga", 0.9998, 0.3339, 0.0549], ["N", 0.0, 0.5, 0.0685], ["N", 0.1667, 0.8333, 0.0685], ["N", 0.0, 0.0, 0.0685], ["N", 0.1667, 0.3333, 0.0685], ["N", 0.3333, 0.6667, 0.0685], ["N", 0.3333, 0.1667, 0.0685], ["N", 0.5, 0.5, 0.0685], ["N", 0.6667, 0.8333, 0.0685], ["N", 0.5, 0.0, 0.0685], ["N", 0.6667, 0.3333, 0.0685], ["N", 0.8333, 0.6667, 0.0685], ["N", 0.8333, 0.1667, 0.0685], ["Ga", 0.0, 0.5, 0.11], ["Ga", 0.1667, 0.8333, 0.11], ["Ga", 0.0, 0.0, 0.11], ["Ga", 0.1667, 0.3333, 0.11], ["Ga", 0.3333, 0.6667, 0.11], ["Ga", 0.3333, 0.1667, 0.11], ["Ga", 0.5, 0.5, 0.11], ["Ga", 0.6667, 0.8333, 0.11], ["Ga", 0.5, 0.0, 0.11], ["Ga", 0.6667, 0.3333, 0.11], ["Ga", 0.8333, 0.6667, 0.11], ["Ga", 0.8333, 0.1667, 0.11], ["N", 0.1667, 0.6667, 0.1235], ["N", 0.3333, 1.0, 0.1235], ["N", 0.1667, 0.1667, 0.1235], ["N", 0.3333, 0.5, 0.1235], ["N", 0.5, 0.8333, 0.1235], ["N", 0.5, 0.3333, 0.1235], ["N", 0.6667, 0.6667, 0.1235], ["N", 0.8333, 1.0, 0.1235], ["N", 0.6667, 0.1667, 0.1235], ["N", 0.8333, 0.5, 0.1235], ["N", 0.0, 0.8333, 0.1235], ["N", 1.0, 0.3333, 0.1235], ["Ga", 0.1667, 0.6667, 0.1649], ["Ga", 0.3333, 1.0, 0.1649], ["Ga", 0.1667, 0.1667, 0.1649], ["Ga", 0.3333, 0.5, 0.1649], ["Ga", 0.5, 0.8333, 0.1649], ["Ga", 0.5, 0.3333, 0.1649], ["Ga", 0.6667, 0.6667, 0.1649], ["Ga", 0.8333, 1.0, 0.1649], ["Ga", 0.6667, 0.1667, 0.1649], ["Ga", 0.8333, 0.5, 0.1649], ["Ga", 0.0, 0.8333, 0.1649], ["Ga", 1.0, 0.3333, 0.1649], ["N", 0.0, 0.5, 0.1785], ["N", 0.1667, 0.8333, 0.1785], ["N", 0.0, 0.0, 0.1785], ["N", 0.1667, 0.3333, 0.1785], ["N", 0.3333, 0.6667, 0.1785], ["N", 0.3333, 0.1667, 0.1785], ["N", 0.5, 0.5, 0.1785], ["N", 0.6667, 0.8333, 0.1785], ["N", 0.5, 0.0, 0.1785], ["N", 0.6667, 0.3333, 0.1785], ["N", 0.8333, 0.6667, 0.1785], ["N", 0.8333, 0.1667, 0.1785], ["Ga", 0.0, 0.5, 0.2199], ["Ga", 0.1667, 0.8333, 0.2199], ["Ga", 0.0, 0.0, 0.2199], ["Ga", 0.1667, 0.3333, 0.2199], ["Ga", 0.3333, 0.6667, 0.2199], ["Ga", 0.3333, 0.1667, 0.2199], ["Ga", 0.5, 0.5, 0.2199], ["Ga", 0.6667, 0.8333, 0.2199], ["Ga", 0.5, 0.0, 0.2199], ["Ga", 0.6667, 0.3333, 0.2199], ["Ga", 0.8333, 0.6667, 0.2199], ["Ga", 0.8333, 0.1667, 0.2199], ["N", 0.1667, 0.6667, 0.2335], ["N", 0.3333, 1.0, 0.2335], ["N", 0.1667, 0.1667, 0.2335], ["N", 0.3333, 0.5, 0.2335], ["N", 0.5, 0.8333, 0.2335], ["N", 0.5, 0.3333, 0.2335], ["N", 0.6667, 0.6667, 0.2335], ["N", 0.8333, 1.0, 0.2335], ["N", 0.6667, 0.1667, 0.2335], ["N", 0.8333, 0.5, 0.2335], ["N", 0.0, 0.8333, 0.2335], ["N", 1.0, 0.3333, 0.2335], ["H", 0.3333, 1.0, 0.2551], ["H", 0.1667, 0.1667, 0.2551], ["H", 0.3333, 0.5, 0.2551], ["H", 0.5, 0.8333, 0.2551], ["H", 0.6667, 0.6667, 0.2551], ["H", 0.6667, 0.1667, 0.2551], ["H", 0.8333, 0.5, 0.2551], ["H", 0.0, 0.8333, 0.2551], ["H", 1.0, 0.3333, 0.2551], ["O", 0.3582, 0.5727, 0.6793], ["O", 0.8127, 0.0953, 0.7028], ["O", 0.8749, 0.3598, 0.6828], ["Ge", 0.3487, 0.5151, 0.644], ["O", 0.9887, 0.3514, 0.9122], ["O", 0.1801, 0.4999, 0.8469], ["Ge", 0.7757, 0.5812, 0.7004], ["Ge", 0.0293, 0.2767, 0.9411], ["O", 0.0417, 0.9586, 0.6817], ["Ge", 0.9628, 0.0535, 0.7706], ["Ge", 0.6355, 0.0277, 0.7059], ["O", 0.6583, 0.8249, 0.9606], ["Er", 0.3391, 0.1543, 0.8751], ["Er", 0.5995, 0.4877, 0.7625], ["O", 0.9777, 0.5734, 0.8646], ["O", 0.8208, 0.2754, 0.7532], ["O", 0.813, 0.0362, 0.7853], ["Ge", 0.0045, 0.6683, 0.948], ["Ge", 0.217, 0.9207, 0.8294], ["Ge", 0.8268, 0.251, 0.8957], ["O", 0.5442, 0.2709, 0.7768], ["O", 0.0625, 0.9919, 0.7863], ["O", 0.1904, 0.0569, 0.7356], ["Er", 0.6709, 0.7972, 0.7301], ["O", 0.5189, 0.8372, 0.9124], ["Ge", 0.1544, 0.9198, 0.7665], ["O", 0.3561, 0.6762, 0.9617], ["O", 0.1381, 0.9934, 0.8507], ["O", 0.3317, 0.6557, 0.6307], ["O", 0.4135, 0.0095, 0.8907], ["O", 0.2519, 0.7803, 0.6949], ["Ge", 0.593, 0.45, 0.8436], ["O", 0.9692, 0.5081, 0.6335], ["Er", 0.9687, 0.3039, 0.7155], ["O", 0.5331, 0.0737, 0.6869], ["O", 0.6793, 0.7185, 0.7713], ["O", 0.0859, 0.2028, 0.6992], ["O", 0.3554, 0.3313, 0.6825], ["O", 0.9903, 0.0157, 0.631], ["O", 0.2424, 0.4416, 0.7292], ["O", 0.6758, 0.3109, 0.6343], ["O", 0.051, 0.2152, 0.8252], ["O", 0.4653, 0.2766, 0.9139], ["O", 0.8581, 0.6744, 0.9637], ["O", 0.8326, 0.1309, 0.8702], ["Ge", 0.5012, 0.8207, 0.9492], ["Ge", 0.1002, 0.3881, 0.8174], ["Er", 0.9493, 0.0256, 0.8484], ["O", 0.34, 0.0244, 0.7683], ["O", 0.6375, 0.3221, 0.8324], ["O", 0.7601, 0.3633, 0.8925], ["Ge", 0.7491, 0.7005, 0.804], ["O", 0.4996, 0.9715, 0.9623], ["Er", 0.1608, 0.1678, 0.6562], ["O", 0.7775, 0.5327, 0.7352], ["O", 0.816, 0.5967, 0.7908], ["O", 0.9895, 0.9626, 0.959], ["O", 0.4309, 0.3564, 0.8583], ["O", 0.7954, 0.8966, 0.8949], ["O", 0.1528, 0.7985, 0.6348], ["O", 0.2151, 0.0259, 0.913], ["Ge", 0.7204, 0.1145, 0.77], ["Ge", 0.5769, 0.4103, 0.9369], ["O", 0.6156, 0.3002, 0.959], ["O", 0.0465, 0.5299, 0.7301], ["Ge", 0.1433, 0.0759, 0.9396], ["O", 0.911, 0.9584, 0.7377], ["O", 0.147, 0.8244, 0.7989], ["O", 0.2937, 0.1383, 0.9625], ["O", 0.6576, 0.8366, 0.6335], ["Er", 0.5077, 0.2526, 0.6716], ["O", 0.9848, 0.4289, 0.802], ["Ge", 0.3915, 0.1803, 0.7491], ["O", 0.3846, 0.0806, 0.8293], ["Ge", 0.4025, 0.8522, 0.881], ["O", 0.1924, 0.3601, 0.6334], ["O", 0.5588, 0.9006, 0.8623], ["O", 0.0703, 0.7676, 0.7448], ["Ge", 0.8362, 0.5473, 0.8884], ["O", 0.259, 0.8051, 0.8488], ["O", 0.2444, 0.4549, 0.7926], ["Er", 0.4311, 0.0869, 0.9342], ["O", 0.8585, 0.696, 0.6348], ["O", 0.7419, 0.5779, 0.8617], ["O", 0.6714, 0.4609, 0.677], ["O", 0.3558, 0.3144, 0.7638], ["O", 0.4926, 0.2612, 0.7207], ["Ge", 0.1063, 0.6915, 0.7142], ["O", 0.8775, 0.1746, 0.9608], ["Ge", 0.834, 0.3303, 0.648], ["Ge", 0.2289, 0.3634, 0.7623], ["O", 0.1566, 0.8166, 0.9602], ["O", 0.864, 0.207, 0.6322], ["O", 0.6895, 0.1032, 0.913], ["O", 0.83, 0.8436, 0.8253], ["O", 0.0889, 0.1787, 0.9213], ["O", 0.1715, 0.372, 0.9629], ["O", 0.2655, 0.6871, 0.8923], ["Ge", 0.5394, 0.187, 0.8089], ["O", 0.5242, 0.5629, 0.7264], ["O", 0.7019, 0.5507, 0.9161], ["O", 0.772, 0.7381, 0.6979], ["O", 0.991, 0.5145, 0.9606], ["O", 0.9654, 0.6546, 0.6865], ["O", 0.5855, 0.5479, 0.8145], ["Ge", 0.9948, 0.6718, 0.6482], ["O", 0.5725, 0.8508, 0.6956], ["O", 0.4695, 0.9792, 0.6321], ["O", 0.055, 0.2264, 0.7577], ["O", 0.6152, 0.9875, 0.7441], ["O", 0.9623, 0.6874, 0.9125], ["O", 0.6224, 0.0937, 0.8005], ["Er", 0.416, 0.8326, 0.6631], ["Ge", 0.1503, 0.6226, 0.8631], ["Ge", 0.3779, 0.466, 0.7048], ["O", 0.5295, 0.5052, 0.9595], ["Er", 0.8243, 0.8606, 0.6573], ["O", 0.3386, 0.1745, 0.6364], ["Ge", 0.6877, 0.9704, 0.8899], ["Er", 0.7873, 0.7721, 0.9321], ["O", 0.4915, 0.5075, 0.6319], ["Ge", 0.0541, 0.0429, 0.7129], ["Er", 0.9217, 0.5089, 0.7686]]}, "definitions": "The barrier for holes is the channel's valence edge less the insulator's, and that for electrons is the insulator's conduction edge less the channel's. By our own rule, the glass's valence edge passes over one filled level for every 20 anions, which in oxides usually puts it 0.2 to 0.7 eV under the highest, and with nitrogen can put it further. Its conduction edge passes over up to as many empty levels that are spread over fewer than ten atoms.", "run_times": ["r²SCAN and HSE06 on the channel's crystal in our DFT code (4 atoms): 11 s on 16 vCPUs (Intel Xeon).", "melt, quench and vibrations of the glass with PET-MAD, 6 runs (114 atoms): 1,905 to 2,795 s each on 4 vCPUs (AMD EPYC).", "r²SCAN relaxation of the glass in our DFT code, 6 runs (114 atoms): 158 to 923 s each on 16 vCPUs (AMD EPYC, Intel Xeon).", "levels of the glass in our DFT code, once with HSE06 and twice with dielectric-dependent PBE0, 6 runs (114 atoms): 340 to 651 s each on 16 vCPUs (AMD EPYC, Intel Xeon).", "melt and quench of the insulator on the channel with PET-MAD, 10 runs (291 atoms): 856 to 1,694 s each on 16 vCPUs (AMD EPYC, Intel Xeon).", "r²SCAN relaxation of the stack in our DFT code, 10 runs (381 atoms): 420 to 1,597 s each on 16 vCPUs (AMD EPYC, Intel Xeon)."]}